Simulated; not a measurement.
{"formula": "TaCo4Al3", "space_group": "I4/mmm", "property": "electric field gradients and quadrupole couplings", "method": {"name": "r²SCAN", "program": "dft", "known_error": "In our tests on 74 crystals, none a known magnet or with a U, 83 quadrupole couplings lay typically 10% from the measured ones, but small ones can be far off, and in four salts with nearly degenerate d orbitals Fe's Mössbauer splittings were mostly 1.6 to 3 times too large."}, "notes": ["The gradients are for atoms at rest. Vzz is the tensor's principal value of largest size. A coupling is the size of eQVzz/h, for the isotope's tabulated quadrupole moment Q (Stone, IAEA, INDC(NDS)-0833, 2021). A site's number counts its element's sites in the structure's order.", "Spin–orbit coupling is left out, which can move the gradients at and beside Ta. In our tests it moved some heavy elements' by next to nothing, and Bi's in Bi₂Se₃ by over half.", "The gradients are those of the magnetic state, whose order, uneven filling of the orbitals or slight distortion can give a site a gradient or an asymmetry that the structure's symmetry forbids. Where it makes a site's atoms differ, the largest is given. An NQR line leaves out the hyperfine field of that order, which would split it.", "The remaining notes are on the crystal's structure and ground state.", "r²SCAN puts the magnetic metals Cr, Fe and Co too low in energy beside many of their compounds, so one that has been made can seem unstable, most of all where that element is among its competing phases.", "r²SCAN can give a metal moments that are too large, or that the real one lacks, and can choose the wrong order."], "caution": "Some of these results are doubtful; see the notes after them.", "structure": {"cell": {"a": 4.1, "c": 11.61}, "sites": [["Ta", "2a", 0, 0, 0], ["Co", "8g", 0, 0.5, 0.1268], ["Al", "2b", 0, 0, 0.5], ["Al", "4e", 0, 0, 0.2524]], "relaxed_in": "r²SCAN", "starting_structure": "a calculated one from the Alexandria database"}, "values": {"sites": {"Ta": {"Vzz_1e21_V_per_m2": -1.23, "asymmetry": 0.0, "isotope": "181Ta", "quadrupole_coupling_size_MHz": 94.1, "highest_NQR_line_MHz": 20.2}, "Co": {"Vzz_1e21_V_per_m2": 1.79, "asymmetry": 0.28, "isotope": "59Co", "quadrupole_coupling_size_MHz": 18.2, "highest_NQR_line_MHz": 3.86}, "Al1": {"Vzz_1e21_V_per_m2": 1.17, "asymmetry": 0.0, "Vzz_axis": "along c", "isotope": "27Al", "quadrupole_coupling_size_MHz": 4.14, "highest_NQR_line_MHz": 1.24}, "Al2": {"Vzz_1e21_V_per_m2": -0.56, "asymmetry": 0.0, "Vzz_axis": "along c", "isotope": "27Al", "quadrupole_coupling_size_MHz": 1.98, "highest_NQR_line_MHz": 0.593}}}, "ground_state": {"method": "r²SCAN", "program": "dft", "energy_above_hull_meV_per_atom": 26, "magnetic_order": "ferromagnetic"}, "notes_on_the_results": {"notes": ["By Löwdin's projections, Al1's p orbital along the axis of Vzz holds 0.78 electrons, and the two across it 0.90 each on average; Al2's p orbital along the axis of Vzz holds 0.87 electrons, and the two across it 0.81 each on average. These counts move charge from anions to cations, so they compare only between sites with like neighbours, and to about 0.03 electron. In our tests an imbalance of under 0.2 electron followed the gradient poorly.", "At Ta and Co, a coarser mesh of k-points may change the gradient by up to a quarter, or by 0.04 × 10²¹ V/m² where it is small."]}, "run_times": {"this_property": ["r²SCAN single point with electric field gradients, 2 runs (8 atoms, spin-polarised): 26 s (1,944 k-points) and 48 s (4,000 k-points) on 16 vCPUs (AMD EPYC).", "r²SCAN single point (8 atoms, 864 k-points, spin-polarised): 46 s on 4 vCPUs (AMD EPYC).", "Together these used 23 vCPU-minutes."]}}